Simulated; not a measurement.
{"material": "amorphous Zr₀.₉Al₀.₁O₁.₉₅ on 3C-SiC", "family": "amorphous insulators on silicon, germanium and other cubic channels", "design": {"channel": "3C-SiC", "host": "Zr", "guest": "Al", "share": 0.1, "nitrogen": 0}, "what": "one periodic stack of partly crystallised Zr₀.₉Al₀.₁O₁.₉₅ and 3C-SiC(001), with two interfaces", "formula": "Al2Zr22C60O67Si70", "method": "A stack is periodic, with two abrupt interfaces on 3C-SiC(001), and has no native oxide, interlayer, hydrogen or fixed charge. Both of the channel's faces end in Si. The insulator has just enough extra anions to take the electrons of the faces' cut bonds. The insulator was melted and quenched between the faces by the learned potential PET-MAD, with every mass set to 25 u, under restraints that keep the channel whole, its back bonds free of anions, the anions apart and the film unpolarised. Then r²SCAN relaxed it for up to about eight steps at one k-point, with the channel's inner planes held, and lined up the two sides by the potentials at their atoms. The insulator's edges are medians over 6 cells of the glass alone, which PET-MAD quenched and r²SCAN relaxed. They are from PBE0 with 1/ε∞ of exact exchange, in one snapshot of PET-MAD's zero-point and 300 K vibrations. The channel's edges are HSE06's at r²SCAN's lattice, with the valence edge raised as spin–orbit coupling raises r²SCAN's. The code is our DFT code, but for the channel's lattice and spin–orbit shift and the glass's ε∞, which are VASP's.", "check_against_measurements": {"summary": "This method failed its check, against internal photoemission from one group on 12 channels and photoemission from seven groups on silicon. Between channels, a change in the insulator's conduction edge over the channel's valence edge was 0.68 eV off (root mean square), where 0.5 was allowed and predicting no change gives 0.70. A change of insulator was 0.69 eV off for electrons, against 0.64, and 0.87 for holes, against 0.92. Without silica, both were about twice as far off as predicting no change. Against internal photoemission, the conduction edges of insulators other than silica lay 0.5 eV too low on silicon, on average, and 0.5 eV too high on germanium. Barriers for holes were 0.7 eV too high on average, and Al₂O₃'s and HfO₂'s on silicon 0.9 to 2.3 eV too high. Nine of the alloy channels weren't compared, SiGe among them. The channel's gap, which the barrier for electrons subtracts, is unchecked, as are the density, the permittivity and the bonds.", "properties": {}}, "caveats": ["The potential feels no long-range field, and it sets where the ions near the interface end up, and so the interface's dipole. Melting eight pairs again in r²SCAN moved their mean barriers by up to 0.7 eV, and the standard errors leave that out.", "A stack has a gap if r²SCAN gives it over 0.3 eV at its one k-point. The others are averaged in, and the mean is unsound if they are the majority.", "By our own rule, a cell is partly crystallised if its cations' strongest Bragg peak is over half a perfect crystal's. Glassy ones have 0.15 to 0.4 of it, and some lie between.", "The hybrid's gaps of these glasses can miss those of real films by about 2 eV either way. Silica's is 9.9 eV against a measured 8.9 (Afanas'ev and Stesmans, 2000)."], "this_stack": {"electron_barrier_ev": 2.242, "hole_barrier_ev": 1.182, "r2scan_gap_at_one_k_point_ev": 2.589}, "mean_of_all_stacks": {"electron_barrier_ev": 2.302, "hole_barrier_ev": 1.122, "percent_with_a_gap": 100.0}, "partly_crystallised": true, "strongest_bragg_peak_of_the_cations": 0.574, "mean_atom_of_the_channel_faces": {"bonds_to_insulator_anions": 2.0, "bonds_to_insulator_cations": 0.0, "bonds_along_the_face": 0.0, "share_with_under_four_bonds": 0.0}, "largest_force_left_ev_angstrom": 0.074, "quench_ps": 13.8, "structure_from_learned_potential": {"lattice_angstrom": [[8.708, 4.354, 0.0], [-4.354, 8.708, 0.0], [0.0, 0.0, 27.609]], "sites_fractional": [["Si", 0.982, 0.9954, 0.4695], ["Si", 0.2685, 0.0801, 0.4794], ["Si", 0.1969, 0.3971, 0.471], ["Si", 0.4859, 0.4849, 0.4779], ["Si", 0.406, 0.801, 0.472], ["Si", 0.696, 0.9002, 0.4723], ["Si", 0.6205, 0.211, 0.4738], ["Si", 0.9145, 0.3067, 0.4699], ["Si", 0.8317, 0.628, 0.4819], ["Si", 0.121, 0.7053, 0.4695], ["C", 0.2493, 0.241, 0.4367], ["C", 0.3465, 0.9506, 0.4351], ["C", 0.455, 0.644, 0.4367], ["C", 0.5497, 0.3487, 0.4343], ["C", 0.6483, 0.0542, 0.4355], ["C", 0.7548, 0.7514, 0.4354], ["C", 0.8525, 0.4618, 0.4377], ["C", 0.9468, 0.1516, 0.4319], ["C", 0.0499, 0.85, 0.432], ["C", 0.1568, 0.5493, 0.4321], ["Si", 0.1006, 0.198, 0.394], ["Si", 0.2002, 0.9009, 0.3936], ["Si", 0.3057, 0.5992, 0.394], ["Si", 0.3998, 0.2955, 0.3955], ["Si", 0.4968, 0.0029, 0.3954], ["Si", 0.6035, 0.6967, 0.3961], ["Si", 0.701, 0.4051, 0.3959], ["Si", 0.7976, 0.1013, 0.3934], ["Si", 0.9003, 0.7991, 0.3936], ["Si", 0.0016, 0.5035, 0.3945], ["C", 0.15, 0.05, 0.3548], ["C", 0.45, 0.15, 0.3548], ["C", 0.35, 0.45, 0.3548], ["C", 0.65, 0.55, 0.3548], ["C", 0.55, 0.85, 0.3548], ["C", 0.85, 0.95, 0.3548], ["C", 0.75, 0.25, 0.3548], ["C", 0.05, 0.35, 0.3548], ["C", 0.95, 0.65, 0.3548], ["C", 0.25, 0.75, 0.3548], ["Si", 0.0, 0.0, 0.3154], ["Si", 0.3, 0.1, 0.3154], ["Si", 0.2, 0.4, 0.3154], ["Si", 0.5, 0.5, 0.3154], ["Si", 0.4, 0.8, 0.3154], ["Si", 0.7, 0.9, 0.3154], ["Si", 0.6, 0.2, 0.3154], ["Si", 0.9, 0.3, 0.3154], ["Si", 0.8, 0.6, 0.3154], ["Si", 0.1, 0.7, 0.3154], ["C", 0.25, 0.25, 0.276], ["C", 0.35, 0.95, 0.276], ["C", 0.45, 0.65, 0.276], ["C", 0.55, 0.35, 0.276], ["C", 0.65, 0.05, 0.276], ["C", 0.75, 0.75, 0.276], ["C", 0.85, 0.45, 0.276], ["C", 0.95, 0.15, 0.276], ["C", 0.05, 0.85, 0.276], ["C", 0.15, 0.55, 0.276], ["Si", 0.1, 0.2, 0.2366], ["Si", 0.2, 0.9, 0.2366], ["Si", 0.3, 0.6, 0.2366], ["Si", 0.4, 0.3, 0.2366], ["Si", 0.5, 1.0, 0.2366], ["Si", 0.6, 0.7, 0.2366], ["Si", 0.7, 0.4, 0.2366], ["Si", 0.8, 0.1, 0.2366], ["Si", 0.9, 0.8, 0.2366], ["Si", 1.0, 0.5, 0.2366], ["C", 0.15, 0.05, 0.1971], ["C", 0.45, 0.15, 0.1971], ["C", 0.35, 0.45, 0.1971], ["C", 0.65, 0.55, 0.1971], ["C", 0.55, 0.85, 0.1971], ["C", 0.85, 0.95, 0.1971], ["C", 0.75, 0.25, 0.1971], ["C", 0.05, 0.35, 0.1971], ["C", 0.95, 0.65, 0.1971], ["C", 0.25, 0.75, 0.1971], ["Si", 0.0, 0.0, 0.1577], ["Si", 0.3, 0.1, 0.1577], ["Si", 0.2, 0.4, 0.1577], ["Si", 0.5, 0.5, 0.1577], ["Si", 0.4, 0.8, 0.1577], ["Si", 0.7, 0.9, 0.1577], ["Si", 0.6, 0.2, 0.1577], ["Si", 0.9, 0.3, 0.1577], ["Si", 0.8, 0.6, 0.1577], ["Si", 0.1, 0.7, 0.1577], ["C", 0.25, 0.25, 0.1183], ["C", 0.35, 0.95, 0.1183], ["C", 0.45, 0.65, 0.1183], ["C", 0.55, 0.35, 0.1183], ["C", 0.65, 0.05, 0.1183], ["C", 0.75, 0.75, 0.1183], ["C", 0.85, 0.45, 0.1183], ["C", 0.95, 0.15, 0.1183], ["C", 0.05, 0.85, 0.1183], ["C", 0.15, 0.55, 0.1183], ["Si", 0.0982, 0.1993, 0.0788], ["Si", 0.2002, 0.8995, 0.0809], ["Si", 0.2997, 0.6023, 0.0801], ["Si", 0.4033, 0.3038, 0.0779], ["Si", 0.5002, 0.0036, 0.0805], ["Si", 0.5975, 0.7004, 0.0802], ["Si", 0.6985, 0.3992, 0.0748], ["Si", 0.8009, 0.1008, 0.0781], ["Si", 0.901, 0.7946, 0.0805], ["Si", 0.9958, 0.4952, 0.0774], ["C", 0.1525, 0.0475, 0.0415], ["C", 0.455, 0.1522, 0.0384], ["C", 0.3501, 0.457, 0.0389], ["C", 0.6404, 0.555, 0.038], ["C", 0.5478, 0.8538, 0.0433], ["C", 0.8544, 0.9444, 0.0432], ["C", 0.7507, 0.2459, 0.0312], ["C", 0.0437, 0.3433, 0.0353], ["C", 0.9453, 0.6448, 0.0385], ["C", 0.2474, 0.752, 0.0415], ["Si", 0.0072, 0.9782, 0.0048], ["Si", 0.3005, 0.1017, 0.0045], ["Si", 0.1979, 0.4048, 0.0039], ["Si", 0.4843, 0.5335, 0.9962], ["Si", 0.3948, 0.8177, 0.005], ["Si", 0.703, 0.8944, 0.0074], ["Si", 0.6033, 0.1692, 0.9933], ["Si", 0.9098, 0.2636, 0.9881], ["Si", 0.7853, 0.6168, 0.9994], ["Si", 0.1004, 0.694, 0.0029], ["O", 0.6773, 0.6559, 0.6822], ["O", 0.3425, 0.0713, 0.5314], ["Zr", 0.6972, 0.8414, 0.7108], ["O", 0.5486, 0.7751, 0.6053], ["Zr", 0.7446, 0.7166, 0.605], ["O", 0.6928, 0.5163, 0.8497], ["Zr", 0.2843, 0.4752, 0.6227], ["O", 0.4151, 0.6674, 0.797], ["O", 0.8873, 0.3089, 0.9317], ["O", 0.6438, 0.1562, 0.6068], ["O", 0.1372, 0.6694, 0.7736], ["O", 0.3471, 0.9597, 0.9753], ["Zr", 0.2033, 0.0265, 0.8427], ["O", 0.3818, 0.0925, 0.8765], ["Zr", 0.9209, 0.4594, 0.66], ["O", 0.2605, 0.7545, 0.4995], ["O", 0.5968, 0.4848, 0.5202], ["O", 0.4758, 0.8648, 0.712], ["O", 0.7266, 0.5045, 0.6159], ["O", 0.4007, 0.5838, 0.673], ["O", 0.7761, 0.2586, 0.5009], ["Zr", 0.5831, 0.107, 0.8529], ["O", 0.7847, 0.8991, 0.6429], ["Zr", 0.2988, 0.7826, 0.7537], ["O", 0.8406, 0.9516, 0.5007], ["O", 0.9413, 0.6798, 0.645], ["Zr", 0.8213, 0.1221, 0.6461], ["Al", 0.1322, 0.1564, 0.6523], ["O", 0.2642, 0.6598, 0.5963], ["O", 0.879, 0.2537, 0.7802], ["O", 0.7365, 0.7352, 0.7737], ["Zr", 0.4389, 0.4695, 0.8019], ["O", 0.9858, 0.0208, 0.8466], ["O", 0.2835, 0.4774, 0.8646], ["O", 0.0264, 0.0092, 0.6421], ["O", 0.1136, 0.0418, 0.5009], ["Zr", 0.8773, 0.8802, 0.8071], ["O", 0.6606, 0.0207, 0.9735], ["O", 0.1531, 0.2131, 0.8889], ["O", 0.4922, 0.451, 0.9458], ["O", 0.6214, 0.45, 0.7573], ["O", 0.5627, 0.2197, 0.9389], ["O", 0.3328, 0.4414, 0.5034], ["Zr", 0.4235, 0.1615, 0.5895], ["O", 0.1512, 0.5487, 0.9734], ["O", 0.8757, 0.2928, 0.5999], ["O", 0.7484, 0.3279, 0.6822], ["O", 0.782, 0.5183, 0.9544], ["O", 0.2605, 0.2566, 0.9756], ["O", 0.9659, 0.109, 0.9729], ["Zr", 0.0966, 0.3229, 0.746], ["O", 0.7027, 0.9537, 0.8336], ["Zr", 0.687, 0.3402, 0.5698], ["O", 0.4833, 0.378, 0.6092], ["O", 0.3826, 0.0179, 0.6409], ["O", 0.55, 0.8542, 0.5], ["O", 0.2996, 0.9772, 0.7774], ["O", 0.4948, 0.2693, 0.6998], ["O", 0.4402, 0.6852, 0.9738], ["O", 0.9293, 0.4837, 0.7332], ["O", 0.1956, 0.8212, 0.8566], ["Al", 0.0119, 0.8404, 0.6733], ["O", 0.9895, 0.2433, 0.6819], ["Zr", 0.5784, 0.4642, 0.6752], ["O", 0.7676, 0.6699, 0.5343], ["O", 0.9962, 0.4487, 0.8328], ["O", 0.2369, 0.2507, 0.6098], ["O", 0.0543, 0.3514, 0.5006], ["O", 0.5444, 0.2153, 0.5254], ["Zr", 0.6834, 0.3954, 0.9063], ["O", 0.1303, 0.4562, 0.6675], ["O", 0.7481, 0.7654, 0.9751], ["Zr", 0.6969, 0.2449, 0.7483], ["O", 0.2245, 0.1679, 0.7077], ["O", 0.1279, 0.1937, 0.7997], ["Zr", 0.8216, 0.5538, 0.7953], ["Zr", 0.9662, 0.243, 0.8527], ["O", 0.7042, 0.0663, 0.7086], ["O", 0.1955, 0.8133, 0.6871], ["Zr", 0.3396, 0.3031, 0.9003], ["O", 0.919, 0.8809, 0.7309], ["O", 0.5029, 0.3264, 0.8555], ["O", 0.7485, 0.2289, 0.8622], ["O", 0.2826, 0.4098, 0.7642], ["O", 0.5359, 0.141, 0.7826], ["Zr", 0.4116, 0.09, 0.7172], ["Zr", 0.1354, 0.6274, 0.8412], ["O", 0.9915, 0.6557, 0.5013], ["O", 0.9296, 0.7037, 0.8383], ["Zr", 0.3718, 0.7894, 0.6379], ["O", 0.0546, 0.838, 0.9747]]}, "structure_after_r2scan": {"lattice_angstrom": [[8.708, 4.354, 0.0], [-4.354, 8.708, 0.0], [0.0, 0.0, 27.609]], "sites_fractional": [["Si", 0.9846, 0.9961, 0.4691], ["Si", 0.2714, 0.0804, 0.4785], ["Si", 0.1991, 0.3976, 0.4706], ["Si", 0.4891, 0.4857, 0.4775], ["Si", 0.4057, 0.8008, 0.4714], ["Si", 0.6974, 0.9, 0.4719], ["Si", 0.6223, 0.2112, 0.4735], ["Si", 0.9161, 0.3071, 0.4691], ["Si", 0.8293, 0.6282, 0.482], ["Si", 0.1197, 0.7048, 0.469], ["C", 0.251, 0.2416, 0.4364], ["C", 0.3473, 0.9504, 0.4344], ["C", 0.4554, 0.6439, 0.4364], ["C", 0.5505, 0.3484, 0.4342], ["C", 0.6493, 0.0545, 0.4353], ["C", 0.7546, 0.7511, 0.435], ["C", 0.8527, 0.462, 0.4373], ["C", 0.9482, 0.1517, 0.4315], ["C", 0.0502, 0.85, 0.4317], ["C", 0.1573, 0.5493, 0.4318], ["Si", 0.1017, 0.1982, 0.3941], ["Si", 0.2004, 0.901, 0.3936], ["Si", 0.3059, 0.5991, 0.3941], ["Si", 0.4007, 0.2959, 0.3954], ["Si", 0.4977, 0.0029, 0.3954], ["Si", 0.6035, 0.697, 0.3961], ["Si", 0.7016, 0.4049, 0.396], ["Si", 0.7984, 0.1016, 0.3935], ["Si", 0.9006, 0.799, 0.3938], ["Si", 0.0017, 0.5038, 0.3947], ["C", 0.15, 0.05, 0.3548], ["C", 0.45, 0.15, 0.3548], ["C", 0.35, 0.45, 0.3548], ["C", 0.65, 0.55, 0.3548], ["C", 0.55, 0.85, 0.3548], ["C", 0.85, 0.95, 0.3548], ["C", 0.75, 0.25, 0.3548], ["C", 0.05, 0.35, 0.3548], ["C", 0.95, 0.65, 0.3548], ["C", 0.25, 0.75, 0.3548], ["Si", 0.0, 0.0, 0.3154], ["Si", 0.3, 0.1, 0.3154], ["Si", 0.2, 0.4, 0.3154], ["Si", 0.5, 0.5, 0.3154], ["Si", 0.4, 0.8, 0.3154], ["Si", 0.7, 0.9, 0.3154], ["Si", 0.6, 0.2, 0.3154], ["Si", 0.9, 0.3, 0.3154], ["Si", 0.8, 0.6, 0.3154], ["Si", 0.1, 0.7, 0.3154], ["C", 0.25, 0.25, 0.276], ["C", 0.35, 0.95, 0.276], ["C", 0.45, 0.65, 0.276], ["C", 0.55, 0.35, 0.276], ["C", 0.65, 0.05, 0.276], ["C", 0.75, 0.75, 0.276], ["C", 0.85, 0.45, 0.276], ["C", 0.95, 0.15, 0.276], ["C", 0.05, 0.85, 0.276], ["C", 0.15, 0.55, 0.276], ["Si", 0.1, 0.2, 0.2366], ["Si", 0.2, 0.9, 0.2366], ["Si", 0.3, 0.6, 0.2366], ["Si", 0.4, 0.3, 0.2366], ["Si", 0.5, 1.0, 0.2366], ["Si", 0.6, 0.7, 0.2366], ["Si", 0.7, 0.4, 0.2366], ["Si", 0.8, 0.1, 0.2366], ["Si", 0.9, 0.8, 0.2366], ["Si", 1.0, 0.5, 0.2366], ["C", 0.15, 0.05, 0.1971], ["C", 0.45, 0.15, 0.1971], ["C", 0.35, 0.45, 0.1971], ["C", 0.65, 0.55, 0.1971], ["C", 0.55, 0.85, 0.1971], ["C", 0.85, 0.95, 0.1971], ["C", 0.75, 0.25, 0.1971], ["C", 0.05, 0.35, 0.1971], ["C", 0.95, 0.65, 0.1971], ["C", 0.25, 0.75, 0.1971], ["Si", 0.0, 0.0, 0.1577], ["Si", 0.3, 0.1, 0.1577], ["Si", 0.2, 0.4, 0.1577], ["Si", 0.5, 0.5, 0.1577], ["Si", 0.4, 0.8, 0.1577], ["Si", 0.7, 0.9, 0.1577], ["Si", 0.6, 0.2, 0.1577], ["Si", 0.9, 0.3, 0.1577], ["Si", 0.8, 0.6, 0.1577], ["Si", 0.1, 0.7, 0.1577], ["C", 0.25, 0.25, 0.1183], ["C", 0.35, 0.95, 0.1183], ["C", 0.45, 0.65, 0.1183], ["C", 0.55, 0.35, 0.1183], ["C", 0.65, 0.05, 0.1183], ["C", 0.75, 0.75, 0.1183], ["C", 0.85, 0.45, 0.1183], ["C", 0.95, 0.15, 0.1183], ["C", 0.05, 0.85, 0.1183], ["C", 0.15, 0.55, 0.1183], ["Si", 0.0984, 0.1991, 0.0786], ["Si", 0.1999, 0.8997, 0.0806], ["Si", 0.3, 0.6018, 0.0795], ["Si", 0.4028, 0.3036, 0.0778], ["Si", 0.4998, 0.0029, 0.0805], ["Si", 0.5973, 0.7006, 0.0798], ["Si", 0.6983, 0.4, 0.0745], ["Si", 0.801, 0.1008, 0.0775], ["Si", 0.9005, 0.7952, 0.0801], ["Si", 0.996, 0.4955, 0.0772], ["C", 0.1512, 0.0474, 0.0409], ["C", 0.4523, 0.151, 0.0391], ["C", 0.3506, 0.4561, 0.0378], ["C", 0.6403, 0.5558, 0.0375], ["C", 0.5476, 0.8539, 0.0428], ["C", 0.8538, 0.9446, 0.0425], ["C", 0.7503, 0.2474, 0.0305], ["C", 0.0451, 0.3432, 0.0354], ["C", 0.9446, 0.645, 0.038], ["C", 0.2469, 0.7521, 0.0412], ["Si", 0.0059, 0.979, 0.0039], ["Si", 0.2994, 0.1015, 0.004], ["Si", 0.1977, 0.4049, 0.0029], ["Si", 0.4851, 0.5346, 0.9949], ["Si", 0.3944, 0.8178, 0.0047], ["Si", 0.7022, 0.8954, 0.0065], ["Si", 0.5991, 0.1689, 0.9945], ["Si", 0.9135, 0.2657, 0.9881], ["Si", 0.7845, 0.6172, 0.9985], ["Si", 0.0997, 0.6946, 0.0027], ["O", 0.682, 0.6582, 0.6817], ["O", 0.3489, 0.0698, 0.5298], ["Zr", 0.7049, 0.8359, 0.715], ["O", 0.5582, 0.7848, 0.6073], ["Zr", 0.7514, 0.7159, 0.6062], ["O", 0.6858, 0.5071, 0.8493], ["Zr", 0.2973, 0.4732, 0.6187], ["O", 0.424, 0.6766, 0.7963], ["O", 0.9051, 0.3206, 0.9322], ["O", 0.6553, 0.1507, 0.6061], ["O", 0.1676, 0.595, 0.7703], ["O", 0.3464, 0.9596, 0.9747], ["Zr", 0.2006, 0.0504, 0.8301], ["O", 0.3844, 0.084, 0.869], ["Zr", 0.932, 0.4523, 0.6591], ["O", 0.2597, 0.7545, 0.4982], ["O", 0.6023, 0.4856, 0.5192], ["O", 0.4821, 0.8623, 0.7133], ["O", 0.7331, 0.5041, 0.6156], ["O", 0.4101, 0.5769, 0.6703], ["O", 0.7784, 0.2586, 0.5], ["Zr", 0.5912, 0.0937, 0.8492], ["O", 0.8089, 0.8911, 0.6464], ["Zr", 0.288, 0.7828, 0.7575], ["O", 0.8428, 0.9521, 0.4995], ["O", 0.9513, 0.671, 0.6436], ["Zr", 0.8364, 0.1199, 0.6455], ["Al", 0.1437, 0.1584, 0.6511], ["O", 0.2781, 0.6612, 0.5952], ["O", 0.8296, 0.2925, 0.7957], ["O", 0.7556, 0.7183, 0.7728], ["Zr", 0.4744, 0.4832, 0.8073], ["O", 0.9902, 0.0289, 0.8435], ["O", 0.2993, 0.4776, 0.865], ["O", 0.0417, 0.0073, 0.6422], ["O", 0.1168, 0.0422, 0.5001], ["Zr", 0.9, 0.8643, 0.8066], ["O", 0.6589, 0.0229, 0.9732], ["O", 0.1624, 0.2163, 0.8817], ["O", 0.4962, 0.4565, 0.9436], ["O", 0.631, 0.455, 0.7541], ["O", 0.5454, 0.2215, 0.9421], ["O", 0.3351, 0.4423, 0.5029], ["Zr", 0.4316, 0.1558, 0.5884], ["O", 0.1502, 0.5497, 0.9732], ["O", 0.8838, 0.2937, 0.597], ["O", 0.7597, 0.3263, 0.6801], ["O", 0.7794, 0.5187, 0.9533], ["O", 0.2575, 0.2553, 0.9737], ["O", 0.9646, 0.1095, 0.9715], ["Zr", 0.1496, 0.3583, 0.7419], ["O", 0.7186, 0.9499, 0.8247], ["Zr", 0.6936, 0.3379, 0.5698], ["O", 0.4919, 0.3729, 0.6084], ["O", 0.3842, 0.0136, 0.6403], ["O", 0.5503, 0.8538, 0.4985], ["O", 0.3024, 0.9941, 0.7691], ["O", 0.5151, 0.2628, 0.6979], ["O", 0.4378, 0.6862, 0.9728], ["O", 0.9449, 0.4738, 0.7327], ["O", 0.1735, 0.8248, 0.8228], ["Al", 0.0136, 0.8368, 0.6718], ["O", 0.9991, 0.2428, 0.6784], ["Zr", 0.5881, 0.4645, 0.6753], ["O", 0.7684, 0.6762, 0.5345], ["O", 0.0066, 0.444, 0.8373], ["O", 0.2461, 0.2494, 0.6063], ["O", 0.0559, 0.3517, 0.4993], ["O", 0.5493, 0.2151, 0.5257], ["Zr", 0.683, 0.3872, 0.9081], ["O", 0.1477, 0.453, 0.6668], ["O", 0.7472, 0.7662, 0.9742], ["Zr", 0.6976, 0.2417, 0.7447], ["O", 0.2448, 0.1892, 0.7031], ["O", 0.1107, 0.2106, 0.791], ["Zr", 0.8321, 0.5284, 0.7955], ["Zr", 0.9582, 0.2417, 0.8556], ["O", 0.7292, 0.0615, 0.709], ["O", 0.1985, 0.8029, 0.6891], ["Zr", 0.3495, 0.2942, 0.8991], ["O", 0.9373, 0.8694, 0.7327], ["O", 0.5146, 0.3135, 0.8554], ["O", 0.7503, 0.2013, 0.8772], ["O", 0.3407, 0.387, 0.7668], ["O", 0.5464, 0.1322, 0.7797], ["Zr", 0.4205, 0.0868, 0.7149], ["Zr", 0.1424, 0.6064, 0.8389], ["O", 0.9903, 0.6543, 0.5004], ["O", 0.94, 0.6852, 0.8379], ["Zr", 0.3805, 0.7864, 0.6402], ["O", 0.0546, 0.8381, 0.9737]]}, "definitions": "The barrier for holes is the channel's valence edge less the insulator's, and that for electrons is the insulator's conduction edge less the channel's. By our own rule, the glass's valence edge passes over one filled level for every 20 anions, which in oxides usually puts it 0.2 to 0.7 eV under the highest, and with nitrogen can put it further. Its conduction edge passes over up to as many empty levels that are spread over fewer than ten atoms.", "run_times": ["r²SCAN and HSE06 on the channel's crystal in our DFT code (8 atoms): 9 s on 16 vCPUs (AMD EPYC).", "melt, quench and vibrations of the glass with PET-MAD, 6 runs (103 atoms): 2,084 to 2,220 s each on 4 vCPUs (AMD EPYC).", "r²SCAN relaxation of the glass in our DFT code, 6 runs (103 atoms): 127 to 911 s each on 16 vCPUs (AMD EPYC, Intel Xeon).", "levels of the glass in our DFT code, once with HSE06 and twice with dielectric-dependent PBE0, 6 runs (103 atoms): 203 to 425 s each on 16 vCPUs (AMD EPYC, Intel Xeon).", "melt and quench of the insulator on the channel with PET-MAD, 10 runs (221 atoms): 503 to 1,249 s each on 16 vCPUs (AMD EPYC, Intel Xeon).", "r²SCAN relaxation of the stack in our DFT code, 10 runs (221 atoms): 75 to 328 s each on 16 vCPUs (AMD EPYC, Intel Xeon)."]}